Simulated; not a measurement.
{"formula": "MgMn3Rh4", "space_group": "Pmmm", "property": "magnetic ground state among collinear orders", "method": {"name": "r²SCAN", "program": "dft", "known_error": "On metals of V to Ni other than oxides and halides in our tests, it told rightly whether a magnet has a net moment or is an antiferromagnet in 82 of 96, made strong magnets' net moments 14% too large on average, and gave moments to 13 of 22 that have no magnetic order. Its competing phases and elements may have used any of our builds. Put on one zero, their energies agreed within 0.13 meV per atom in nine of ten, but about one magnetic run in fifty ended in another state."}, "notes": ["The moments are spins alone, and a site's is that within a sphere whose radius is about 0.4 of its atom's shortest bond.", "A label such as Mn1 counts that element's sites, in the structure's order.", "Plain r²SCAN's moments in the antiferromagnetic metals that we tested were about right where the measured ones are large, but 1 to 2 μB too high where those are about 2 μB or less. Plain r²SCAN also gives moments, small or large, to many metals that have no magnetic order.", "r²SCAN's large moments on Mn made several metals' volumes over 5% too large in our tests."], "caution": "Some of these results are doubtful; see the notes after them.", "structure": {"cell": {"a": 3.053, "b": 4.276, "c": 8.618}, "sites": [["Mg", "1a", 0, 0, 0], ["Mn", "1c", 0, 0, 0.5], ["Mn", "2r", 0, 0.5, 0.2507], ["Rh", "1f", 0.5, 0.5, 0], ["Rh", "1h", 0.5, 0.5, 0.5], ["Rh", "2s", 0.5, 0, 0.2537]], "relaxed_in": "r²SCAN", "starting_structure": "a calculated one from the Alexandria database"}, "values": {"magnetic_order": "antiferromagnetic", "kind_of_order_is_decided_in_this_method": true, "net_moment_μB_per_formula_unit": 0.0, "site_moments_μB": {"Mn1": [3.78, -3.78], "Mn2": [3.8, -3.8], "Rh2": [0.52, -0.52], "Rh3": [0.42, -0.42]}, "list_of_orders": [{"order": "the ground state's order (spins opposed in none of the Mn1–Mn2 pairs at 3.04 Å, 1/3 of the Mn2–Mn2 pairs at 4.28 Å and none at 4.31 Å)", "energy_meV_per_magnetic_atom": -52}, {"order": "spins opposed in half of the Mn1–Mn2 pairs at 3.04 Å, 1/3 of the Mn2–Mn2 pairs at 4.28 Å and all at 4.31 Å", "energy_meV_per_magnetic_atom": -24}, {"order": "spins opposed in half of the Mn1–Mn2 pairs at 3.04 Å, 2/3 of the Mn2–Mn2 pairs at 4.28 Å and none at 4.31 Å", "energy_meV_per_magnetic_atom": -19.6}, {"order": "spins opposed in all of the Mn1–Mn2 pairs at 3.04 Å, none of the Mn2–Mn2 pairs at 4.28 Å and none at 4.31 Å", "energy_meV_per_magnetic_atom": -4.1}, {"order": "parallel spins", "energy_meV_per_magnetic_atom": 0}]}, "ground_state": {"method": "r²SCAN", "program": "dft", "energy_above_hull_meV_per_atom": 0}, "notes_on_the_results": {"notes": ["By their coarse meshes of k-points, the list's energies can be several meV off.", "Spins are parallel out to 4.30 Å, and opposed in all of the Mn2–Mn2 pairs at 4.32 Å and in none of the Mn1–Mn1 pairs at 5.25 Å. The spins form (001) layers 2.1 to 4.3 Å apart, three up and three down.", "This is the lowest state found from 18 collinear starts. The list's distances and energies, per Mn, are from rougher runs with fewer k-points, on the structure relaxed from parallel spins. With the two compared states relaxed and with the full k-points, this state lies 53 meV per Mn below parallel spins. The list leaves out further states, from −4.2 up."]}}